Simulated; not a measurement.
{"formula": "GeSbS", "space_group": "Pnna", "property": "Seebeck coefficient against doping and temperature", "of": {"carriers": "holes"}, "method": {"name": "Boltzmann equation at a constant relaxation time, on HSE06's bands with spin–orbit coupling, as our own script fitted them to its levels and r²SCAN's", "program": "The DFT code and BoltzTraP2 26.3.1", "known_error": "In our only tests with gaps over 1 eV in r²SCAN, on three oxides and TiCoSb, whose gaps reach 2.2 eV, it fell short of all 14 measured coefficients, typically by a third. Our checks add no k-points between the lines that a note describes, so a value can occasionally be off by several times what they show, above all where many bands cross near an edge, as in a supercell."}, "notes": ["Each mass is that of one parabolic band with as many holes and the same conductivity or Seebeck coefficient.", "The values without an axis are for grains of all orientations side by side.", "While one sign of carrier conducts, the coefficient depends on how the relaxation time changes with energy, and not on its length. The second set of values has scattering in proportion to the density of states, which in doped crystals missed measurements by more, nearly always falling short, and sometimes had the wrong sign.", "The highest power factor is sought among the dopings of 10¹⁷ to 10²¹ per cm³ that give the coefficient the carriers' own sign, and leave the Fermi level within 0.5 eV of the gap.", "Doping only moves the Fermi level in the static crystal's bands, which is crude at 10²¹ per cm³. Phonon drag and polarons are left out, and whether the crystal can be so doped or so heated isn't calculated.", "The remaining notes are on the crystal's structure and ground state.", "The gap in r²SCAN+rVV10 is typically 20 to 30% too narrow, by our tests."], "values": {"net_doping_per_cm3": [1e+18, 1e+19, 1e+20, 1e+21], "seebeck_coefficient_microvolt_per_K": {"300 K": [606, 410, 232, 96], "600 K": [724, 526, 330, 148], "900 K": [767, 569, 371, 177]}, "seebeck_coefficient_with_scattering_by_density_of_states_microvolt_per_K": {"300 K": [490, 293, 111, 35], "600 K": [628, 430, 238, 98], "900 K": [704, 506, 311, 143]}, "seebeck_coefficient_by_axis_microvolt_per_K": {"a": {"300 K": [624, 428, 248, 100], "600 K": [731, 533, 337, 150], "900 K": [769, 571, 373, 177]}, "b": {"300 K": [606, 411, 235, 108], "600 K": [735, 537, 342, 161], "900 K": [778, 580, 382, 188]}, "c": {"300 K": [594, 398, 220, 80], "600 K": [707, 508, 313, 131], "900 K": [752, 554, 356, 164]}}, "conductivity_over_relaxation_time_1e18_per_ohm_m_s": {"300 K": [0.023, 0.22, 2.0, 13], "600 K": [0.014, 0.14, 1.3, 11], "900 K": [0.011, 0.11, 1.1, 9.6]}, "conductivity_over_relaxation_time_by_axis_1e18_per_ohm_m_s": {"a": {"300 K": [0.017, 0.17, 1.6, 11], "600 K": [0.011, 0.11, 1.1, 9.5], "900 K": [0.0091, 0.091, 0.9, 8.1]}, "b": {"300 K": [0.024, 0.24, 2.1, 14], "600 K": [0.016, 0.16, 1.5, 13], "900 K": [0.013, 0.13, 1.3, 12]}, "c": {"300 K": [0.027, 0.27, 2.4, 14], "600 K": [0.015, 0.15, 1.4, 11], "900 K": [0.011, 0.11, 1.0, 8.8]}}, "undoped_seebeck_coefficient_microvolt_per_K": {"900 K": -710}, "undoped_seebeck_coefficient_with_scattering_by_density_of_states_microvolt_per_K": {"900 K": -957}, "undoped_seebeck_coefficient_by_axis_microvolt_per_K": {"a": {"900 K": -694}, "b": {"900 K": -654}, "c": {"900 K": -777}}, "undoped_conductivity_over_relaxation_time_1e18_per_ohm_m_s": {"900 K": 5.7e-05}, "undoped_conductivity_over_relaxation_time_by_axis_1e18_per_ohm_m_s": {"a": {"900 K": 4.7e-05}, "b": {"900 K": 6.1e-05}, "c": {"900 K": 6.3e-05}}, "undoped_carriers_of_each_sign_per_cm3": {"900 K": 1100000000000000.0}, "fermi_level_below_the_valence_band_top_eV": {"300 K": [-0.11, -0.05, 0.02, 0.1], "600 K": [-0.3, -0.19, -0.06, 0.08], "900 K": [-0.52, -0.34, -0.16, 0.04]}, "conductivity_mass_in_electron_masses": {"300 K": [1.2, 1.3, 1.4, 2.1], "600 K": [2.0, 2.0, 2.1, 2.5], "900 K": [2.6, 2.6, 2.6, 3.0]}, "seebeck_mass_in_electron_masses": {"300 K": [2.4, 2.4, 2.7, 3.4], "600 K": [3.0, 3.0, 3.0, 3.0], "900 K": [2.8, 2.8, 2.8, 2.6]}, "highest_power_factor_over_relaxation_time_1e10_W_per_m_K2_s": {"300 K": 14, "600 K": 25, "900 K": 30}, "doping_at_that_power_factor_per_cm3": {"300 K": 4e+20, "600 K": 7e+20, "900 K": 9e+20}, "seebeck_coefficient_at_that_power_factor_microvolt_per_K": {"300 K": 143, "600 K": 174, "900 K": 187}, "gap_of_these_bands_eV": 2.01}, "structure": {"cell": {"a": 5.291, "b": 10.404, "c": 12.58}, "sites": [["Ge", "4c", 0.25, 0, 0.2489], ["Ge", "4d", 0.6685, 0.25, 0.25], ["Sb", "8e", 0.0779, 0.6053, 0.8856], ["S", "8e", 0.077, 0.6405, 0.3646]], "relaxed_in": "r²SCAN+rVV10", "starting_structure": "a guess, made by putting other elements into a known structure and scaling its cell"}, "ground_state": {"method": "r²SCAN+rVV10", "program": "dft", "energy_above_hull_meV_per_atom": 15, "magnetic_order": "none"}, "notes_on_the_results": {"notes": ["The bands are r²SCAN's, corrected by a fit to HSE06's own levels at 34 k-points. Near the edges the fit misses a point that is left out of it by about 5 meV, on average.", "The bands have a gap of 2.01 eV, against a gap of 1.65 eV in r²SCAN with spin–orbit coupling.", "The sums count the calculated bands' states within 1.2 eV of the band edges, with BoltzTraP2's limit on the Fermi function's argument (fd._FD_XMAX) set to 60. For the second set, our script finds the mean squared velocity at each energy in bins of 0.005 meV, on up to eight randomly shifted k-meshes.", "BoltzTraP2 interpolated the bands from 1,157 k-points that symmetry leaves distinct, and misses further points near the edges by about 1 meV. The crystal's lattice planes lie up to 12.6 Å apart, so each k-point near a band edge was put on a line of 16 across the zone, at right angles to those planes. As a check, the sums were repeated with lines of half as many, and with a Fourier series that is smoother from one line to the next, each time with other random shifts. That changes the given tables of Seebeck coefficients and conductivities by 1% or less, with a coefficient's size taken as at least 86 μV/K and at most 500.", "The undoped values hang on the gap, and the coefficient above all on the assumption that electrons and holes have the same relaxation time. At 900 K they hold only for a perfect crystal, since a real one's defects can outnumber so few carriers. At 300 and 600 K so few carriers cross the gap that they aren't given."]}, "run_times": {"this_property": ["r²SCAN single point (24 atoms, 16 k-points): 19 s on 4 vCPUs (AMD EPYC).", "r²SCAN single point (24 atoms, 60 k-points): 14 s on 16 vCPUs (AMD EPYC).", "r²SCAN single point with band energies, 3 runs (24 atoms, 16 k-points): from 12 s (bands at 10 k-points) to 18 s (bands at 45 k-points) on 16 vCPUs (AMD EPYC), summing to 44 s.", "r²SCAN+SOC single point with band energies, 12 runs (24 atoms, 16 k-points): from 14 s (bands at 4 k-points) to 2.0 min (bands at 51 k-points) on 16 vCPUs, summing to 14 min.", "Gaussian-process model of a hybrid's correction to the bands, 3 runs: 3 s each on 4 vCPUs (AMD EPYC), summing to 9 s.", "HSE06+SOC single point with band energies, 5 runs (24 atoms, 6 k-points, bands at 6 k-points, light settings): 2.5 to 5.7 min each on 32 vCPUs (Intel Xeon), summing to 19 min.", "r²SCAN+SOC single point with band energies, 15 runs (24 atoms, 16 k-points): from 90 s to 9.0 min (both of those: bands at 53 k-points) on 16 vCPUs (Intel Xeon), summing to 53 min.", "BoltzTraP2, band interpolation and Boltzmann transport, 3 runs (24 atoms, 22 bands): from 27 s to 33 s (both of those: 1,157 irreducible k-points) on 4 vCPUs (AMD EPYC), summing to 88 s.", "Together these used 29 vCPU-hours."]}}